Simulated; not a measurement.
{"step": "cyclo[CH(O)CHCHCHCHCH]* → cyclo[CCHCHCH(O)CHCH]* + H*", "face": "Mo(110)", "about": "Part of a network of reactions for the thermal atomic layer deposition of Mo on itself. The slab was cut from the crystal at rev-vdW-DF2's lattice (a = 3.149 Å), and is 6.7 Å thick, with its lowest 50% of atoms held. In rev-vdW-DF2's tests of this slab with Cl, CO and an adatom, a finer k-mesh than the energies' moved an energy of adsorption by up to 0.03 eV (1.5%), a wider cell (where the site was the same) by 0.02 eV (0.8%), and more held layers by 0.02 eV (0.9%), where the percentages are of those energies' mean size. ", "method": "Plane-wave PAW DFT in our DFT code. rev-vdW-DF2 made the structures and vibrations, from starts that learned potentials proposed, and r²SCAN+rVV10, optB88-vdW and RPBE are single points on those structures. optB88-vdW is close kin to rev-vdW-DF2, so their agreement shows little, and RPBE has no dispersion, so it binds large fragments too weakly. A star marks what is adsorbed. Each fragment is alone in its cell on a clean face, where a film that grows is crowded and rough. Energies are electronic, with no zero-point energy unless they say so. The slab is Mo64, with its lowest 32 atoms held, in a cell of 1.12 nm² by 22.5 Å, with a dipole correction. Its k-mesh is 2×2 shifted for structures and 3×3 for energies, which are extrapolated from a Gaussian smearing of 0.2 eV. Each energy had a search for lower electronic states. rev-vdW-DF2's also tested for a magnet, and the other methods have spin only where it found one. Wavenumbers are with the slab held still, so by the reduced mass the stretch of a bond to one of its atoms is too low, by up to about half where that atom is much the lighter. Reactants and products are each at their lowest found, and apart, from runs that aren't among those timed here. Atoms count as bonded within 1.22 times the sum of their covalent radii plus 0.1 Å, and hollows of different stacking aren't told apart.", "search": "The learned potential PET-MAD began 18 scans and 40 guesses with the bonds half made, and refined the lowest, which it also tried at 24 other places. Another learned potential climbed from 32 copies of the lowest tops. DFT tried 4 of the lowest paths, and a lower one may exist. Moves between sites and conformers are taken to be faster than the step. One calculator jumped between all these structures, which is the likely cause of any warning on its trajectory's energy.", "known_errors": ["Against 15 barriers of small molecules on Ru, Rh, Ir and NiAl, derived from measurements (three are those of functionals that match molecular beams, one of them RPBE), the mean absolute error was 0.41 eV (46% of the mean size) in rev-vdW-DF2, 0.50 (55%) in r²SCAN+rVV10, 0.35 (39%) in optB88-vdW and 0.16 (18%) in RPBE. On average rev-vdW-DF2 put the 7 from the gas 0.56 eV (77%) too low, the 5 splittings on the surface 0.29 eV (31%) too low and the 3 recombinations 0.28 eV (22%) too high. In rev-vdW-DF2, 29 differences between them of over 0.2 eV (0.87 on average) were 58% off, and 86% had the right sign. So rev-vdW-DF2 missed our pass mark (0.2 eV and 25%, with differences under 50% off and 85% right in sign). RPBE met it. Trends between faces are barely tested. No measured case had a halogen, a precursor or a large ligand, or was on Mo or a silicide.", "A random 162 steps were searched again on PET-MAD alone, about three times as hard and from another seed. In rev-vdW-DF2 its top was over 0.1 eV lower (about 14% of a typical barrier) in 24, and that much higher in 11. Only 10 of the lower ones were converged saddles that lead to the products, and those were at most 0.5 eV lower.", "As a test of the program alone, VASP made r²SCAN+rVV10 single points on the same structures for 1099 steps of smaller fragments without spin. Its barriers differed from our DFT code's by a mean 0.004 eV (0.6% of their mean size), and by at most 0.03."], "outcome": "The top is a saddle that was converged on DFT's forces, with a negative curvature along its mode. DFT relaxations from its two sides gave the structures before and after it. Those could stop at 0.05 eV/Å, so either may be a shelf and no true minimum.", "top_above_the_reactants_eV": {"rev-vdW-DF2": 1.04, "r²SCAN+rVV10": 1.1, "optB88-vdW": 1.1, "RPBE": 1.13, "range": "0.09 eV, 8% of their mean size (0.06 eV without RPBE)"}, "reaction_energy_eV": {"rev-vdW-DF2": 0.07, "r²SCAN+rVV10": 0.04, "optB88-vdW": 0.11, "RPBE": 0.14, "range": "0.10 eV, of values near zero (0.07 eV without RPBE)", "signs": "agree"}, "rates": {"about": "By transition-state theory, at kT/h over the highest in free energy of the top and the two sides, with no tunnelling, diffusion or count of equivalent paths. Where two fragments meet, a constant is per site, and is to be multiplied by both coverages. The adsorbate's atoms vibrate harmonically on a rigid slab, with imaginary modes and those under 50 cm⁻¹ raised to that, which understates the entropy of what is loosely bound.", "°C": [200, 300, 400], "forward": {"rev-vdW-DF2_zero_point_change_to_the_top_eV": -0.2, "rev-vdW-DF2_prefactor_over_the_top_at_300_°C_per_s": "1.0e+13", "log10_rate_constant_per_s": {"rev-vdW-DF2": [4.0, 5.6, 6.8], "r²SCAN+rVV10": [3.3, 5.1, 6.3], "optB88-vdW": [3.3, 5.1, 6.3], "RPBE": [3.0, 4.8, 6.1], "range": [1.0, 0.8, 0.7], "range_without_RPBE": [0.7, 0.5, 0.5]}}, "backward": {"rev-vdW-DF2_zero_point_change_to_the_top_eV": -0.05, "rev-vdW-DF2_prefactor_over_the_top_at_300_°C_per_s": "1.2e+13", "log10_rate_constant_per_s": {"rev-vdW-DF2": [3.2, 4.9, 6.2], "r²SCAN+rVV10": [2.2, 4.1, 5.5], "optB88-vdW": [3.0, 4.8, 6.1], "RPBE": [2.9, 4.8, 6.0], "range": [1.0, 0.8, 0.7], "range_without_RPBE": [1.0, 0.8, 0.7]}}}, "in_rev-vdW-DF2": {"apart": {"cyclo[CH(O)CHCHCHCHCH]*": "O to 2 Mo; C to 2 Mo (×3); C to 1 Mo (×2)", "H*": "H to 3 Mo", "cyclo[CCHCHCH(O)CHCH]*": "O to 2 Mo; C to 2 Mo (×2); C to 1 Mo (×2); C to 3 Mo"}, "along_the_path": {"before": {"eV_against_the_top_on_the_structures_mesh": -1.03, "parting_C8–H9_Å": 1.11, "bonded": "O to 2 Mo; C to 2 Mo (×2); C to 1 Mo (×3)"}, "top": {"eV_against_the_top_on_the_structures_mesh": 0.0, "parting_C8–H9_Å": 1.72, "bonded": "O to 2 Mo; C to 2 Mo (×3); C to 1 Mo (×2); H to 1 Mo"}, "after": {"eV_against_the_top_on_the_structures_mesh": -1.01, "parting_C8–H9_Å": 2.83, "bonded": "O to 2 Mo; C to 2 Mo (×2); C to 1 Mo (×2); C to 3 Mo; H to 3 Mo"}}, "at_the_top": {"bonds_to_the_slab_Å": {"O1–Mo(s)": [2.09, 2.14], "C4–Mo(s)": [2.37, 2.56], "C6–Mo(s)": [2.19], "C8–Mo(s)": [2.19, 2.28], "H9–Mo(s)": [1.81], "C10–Mo(s)": [2.34, 2.44], "C12–Mo(s)": [2.24]}, "own_bonds_Å": {"O1–C2": 1.5, "C2–C4": 1.52, "C4–C6": 1.46, "C6–C8": 1.45, "C8–C10": 1.48, "C2–C12": 1.5, "C10–C12": 1.47}, "bader_charge_e": -1.96, "bader_charges_e": {"O1": -1.04, "C2": 0.41, "C4": -0.27, "C6": -0.17, "C8": -0.36, "C10": -0.28, "C12": -0.21}, "work_function_eV": {"clean": 4.84, "with_it": 4.31}, "d_band_centre_of_the_bonded_atoms_when_clean_eV": -0.21, "largest_move_of_a_slab_atom_Å": 0.14, "wavenumbers_cm-1": "1013i 109 160 195 280 312 355 377 412 454 465 480 514 589 607 694 728 755 796 818 839 872 935 955 1061 1098 1148 1210 1227 1257 1296 1301 1318 1555 2654 2897 2951 2973 3042", "structure_Å": "O1 0.00 0.00 1.72; C2 0.58 -1.13 2.52; H3 0.45 -0.80 3.56; C4 2.05 -1.18 2.11; H5 2.61 -0.31 2.48; C6 2.82 -2.42 2.13; H7 3.85 -2.46 2.50; C8 2.12 -3.62 1.71; H9 3.33 -4.82 1.90; C10 0.65 -3.60 1.83; H11 0.17 -4.57 2.13; C12 -0.14 -2.43 2.25; H13 -1.01 -2.63 2.87; Mo(s) -1.43 0.21 0.13; Mo(s) 1.32 0.25 0.11; Mo(s) 2.28 -2.25 0.01; Mo(s) 3.11 -4.90 0.11; Mo(s) 0.36 -5.00 -0.02; Mo(s) -0.60 -2.47 0.06"}}, "run_times": ["a search for a fragment's poses with the learned potential PET-MAD (77 atoms): 458 s on 16 vCPUs (AMD EPYC).", "a search for a step's saddles with the learned potential PET-MAD (77 atoms): 400 s on 16 vCPUs (AMD EPYC).", "rev-vdW-DF2 search for a saddle and its ends in our DFT code, with the learned potential PET-MAD choosing the steps, 2 runs (77 atoms): 414 to 1,334 s each on 16 vCPUs (AMD EPYC).", "rev-vdW-DF2 relaxation of a slab in our DFT code (64 atoms): 29 s on 16 vCPUs (AMD EPYC).", "rev-vdW-DF2 single point on a slab in our DFT code, with a search for lower electronic states, 3 runs (64 to 77 atoms): 19 to 390 s each on 16 vCPUs (AMD EPYC).", "r²SCAN+rVV10 single point on a slab in our DFT code, with a search for lower electronic states, 2 runs (64 to 77 atoms): 123 to 178 s each on 16 vCPUs (AMD EPYC).", "optB88-vdW single point on a slab in our DFT code, with a search for lower electronic states, 2 runs (64 to 77 atoms): 37 to 81 s each on 16 vCPUs (AMD EPYC).", "RPBE single point on a slab in our DFT code, with a search for lower electronic states, 2 runs (64 to 77 atoms): 32 to 53 s each on 16 vCPUs (AMD EPYC).", "searches for saddles and their ends with a learned potential, and not DFT (77 atoms): 18 s on one shared H100.", "rev-vdW-DF2 force constants of an adsorbate by finite differences in our DFT code, 3 runs (77 atoms): 344 to 472 s each on 16 vCPUs (AMD EPYC)."]}